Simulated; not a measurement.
{"material": "amorphous La₂Si₂O₇", "defect": "interstitial N", "method": "These results are calculated by density functional theory, in the hybrid HSE06 unless a key names another functional. The film is modelled by 6 periodic cells, with no surface, which were chosen from 8 for a low energy, a wide gap and few dangling bonds. First the learned potential PET-MAD-S 1.6 quenched them from the melt at about 70 K/ps, with springs to keep hot anions from pairing. r²SCAN then aged each by keeping whichever of over 100 local disturbances lowered it, and r²SCAN+rVV10 relaxed it to zero stress. Plain r²SCAN then relaxed its atoms once more. Each site is a random hollow of a cell. The film only relaxes about the defect, and isn't melted or annealed with it, so an impurity that was there during growth may be bonded otherwise. The search can move the defect by a bond or more, and to another place at each charge. Our plane-wave PAW DFT code relaxed each charge at fixed volume and spin, first in r²SCAN (500 eV) from distorted starts and from the neighbouring charges' structures, and then in HSE06 (450 eV) from the best of those, at Γ. Spin–orbit coupling and zero-point motion are left out. Charged cells have Kumagai and Oba's correction, and vertical levels that of Gake et al., both in our own code, with the film's dielectric constants from perturbation theory in r²SCAN, at Γ in one to three of its cells.", "known_error": "In our tests, mostly on vacancies, H and main-group guests in oxides and nitrides, a site's thermodynamic level in HSE06 moved by 0.05 eV in VASP at the same structures (root mean square), by 0.2 in a cell four times as large, and by 0.2 with 60% more starts, which moved a mean of six sites by 0.1. Most hardly moved, and a few by 1 eV or more. Those starts moved HSE06's vertical levels by 0.4 eV, and formation energies in both HSE06 and r²SCAN by 0.2, apart from two sites in Si₃N₄. Where we compared them, HSE06's gaps of such cells lay from about 1.5 eV under measured ones (SiO₂ and AlN) to about 1 over (Nb₂O₅), so whether a level near an edge is in a real film's gap isn't settled.", "check_against_measurements": "In HSE06, eleven vertical levels in amorphous oxides were 0.9 eV from measured absorption, photoemission and detrapping energies (root mean square), which misses our bar of 0.6, though an absorption also has the attraction that these leave out. The error in a change was 1.2 eV, against 2.1 for predicting none. HSE06's thermodynamic levels in two silicate glasses failed against redox potentials in melts: under 80% of pairs were in order, and changes were worse than predicting none. A melt compensates each charge and these cells don't, and the errors follow the defect's charge, by about 1 eV for each unit.", "definitions": "A level is the Fermi level at which two relaxed charges are equal in energy, whatever barrier lies between them. A vertical level keeps the atoms of its first charge, and has no attraction between electron and hole. Each method's edges are its own highest filled and lowest empty levels of the same cell with nothing added. They can be tail states, and they and the film's own traps can lie on the miscoordinated atoms that a fast quench leaves. U is the level at which a charge gains an electron less that at which it loses one. It is given only at sites where every carrier is on or beside the defect, so its mean needn't be the difference of the mean levels. A carrier counts as spread if under about half of it lies in a sphere of 15 atoms' volume. So small a cell can't hold a shallow, hydrogen-like state. A state with no unpaired electron is spin-restricted. Each method has its own state of each charge, which is the lowest that it found, except that one with a spread carrier has to be 0.7 eV lower to count, and one with a carrier trapped elsewhere 0.5 eV. Charges that weren't tried can be lower, as the film itself can trap further carriers. A bond is any contact within 0.45 Å of the covalent radii's sum that no third atom bridges at over 80°. Formation energies have the Fermi level at the method's own valence edge, and exchange atoms with N₂ molecules. They leave out what the glass itself gained, where undoing the defect shows a gain. An atom's spin or share is that in its Voronoi cell.", "charges_tried": ["+1", "0", "−1", "−2", "−3"], "site": "6 of 6", "place_angstrom": [1.07, 7.44, 9.1], "the_host_cells_atoms_by_number_of_bonds_in_r2scan": {"La": {"6": 3, "7": 9, "8": 8}, "O": {"2": 5, "3": 45, "4": 20}, "Si": {"4": 20}}, "structure_before_relaxing_made_from_the_r2scan_host": {"lattice_angstrom": [[11.977, -0.311, 0.285], [-0.309, 11.547, -0.32], [0.277, -0.315, 11.584]], "positions_angstrom": {"La1": [6.48, 7.74, 9.42], "La2": [6.66, 2.02, 5.07], "La3": [6.73, 9.96, 1.28], "La4": [5.47, 8.17, 4.59], "La5": [9.79, 0.38, -0.18], "La6": [0.75, 9.2, 0.28], "La7": [9.28, 1.43, 8.03], "La8": [9.36, 7.27, 3.29], "La9": [0.95, -0.21, 9.03], "La10": [10.35, 4.17, 1.32], "La11": [0.18, 10.12, 3.99], "La12": [3.38, 5.8, 7.99], "La13": [4.55, 1.27, 8.06], "La14": [1.19, 6.81, 2.99], "La15": [9.71, 8.81, 7.21], "La16": [10.14, 1.26, 3.69], "La17": [2.3, 3.26, 2.92], "La18": [10.43, 4.46, 5.61], "La19": [10.85, 5.68, 9.47], "La20": [4.13, 1.22, 0.53], "O21": [10.9, 0.72, 9.35], "O22": [4.3, 6.11, 5.93], "O23": [7.11, 6.42, 4.7], "O24": [6.88, 0.84, 7.22], "O25": [5.88, 3.31, 6.88], "O26": [1.76, 9.28, 9.64], "O27": [8.2, 0.31, 10.0], "O28": [4.76, 9.42, 2.6], "O29": [12.27, -0.19, 2.82], "O30": [6.24, 9.87, 10.7], "O31": [9.47, 3.77, 10.65], "O32": [1.03, 2.46, 6.84], "O33": [11.06, 7.54, 11.03], "O34": [10.6, 5.21, 3.43], "O35": [10.61, 9.65, 9.42], "O36": [6.36, 10.16, 8.28], "O37": [7.37, 7.7, 7.06], "O38": [9.0, 10.79, 2.36], "O39": [4.6, 4.47, 3.8], "O40": [3.07, 10.6, 7.9], "O41": [2.05, 1.42, 4.75], "O42": [12.03, 2.73, 4.66], "O43": [4.12, 8.09, 8.87], "O44": [1.0, 4.77, 1.53], "O45": [1.9, 1.77, 1.2], "O46": [6.54, 0.85, 1.4], "O47": [1.96, 8.95, 2.43], "O48": [4.11, 1.54, 3.18], "O49": [1.06, 5.03, 7.97], "O50": [8.48, 10.72, 6.93], "O51": [2.17, 5.01, 4.57], "O52": [11.52, 7.1, 7.72], "O53": [6.55, 3.22, 2.64], "O54": [7.26, 5.24, 10.86], "O55": [7.47, 9.0, 3.43], "O56": [11.27, 1.8, 1.48], "O57": [9.02, 2.71, 5.3], "O58": [3.42, 3.42, 8.47], "O59": [4.2, 3.59, 1.38], "O60": [4.5, 0.99, 5.71], "O61": [8.79, 9.69, -0.13], "O62": [8.8, 2.25, 1.72], "O63": [9.44, 6.7, 5.76], "O64": [9.03, 7.57, 9.39], "O65": [5.59, 0.6, 10.04], "O66": [7.43, 3.43, 8.99], "O67": [1.95, 6.67, 11.94], "O68": [12.51, -0.58, 11.76], "O69": [2.17, 8.09, 7.31], "O70": [0.2, 9.83, 6.65], "O71": [2.98, 1.52, 10.12], "O72": [0.68, 7.87, 5.06], "O73": [5.75, 5.52, 8.5], "O74": [10.85, 3.44, 7.93], "O75": [9.69, 9.52, 4.64], "O76": [3.6, 6.93, 3.56], "O77": [2.86, 10.77, 3.8], "O78": [0.92, 2.81, 9.33], "O79": [5.92, 5.64, 1.75], "O80": [5.99, 10.03, 5.71], "O81": [2.6, 4.29, 10.76], "O82": [3.07, 10.71, 0.98], "O83": [12.04, 4.78, 11.23], "O84": [7.89, 5.05, 6.98], "O85": [8.52, 6.01, 1.39], "O86": [11.41, 8.09, 2.69], "O87": [8.15, 0.09, 4.7], "O88": [11.52, 0.4, 5.7], "O89": [6.63, 7.78, 0.38], "O90": [7.19, 2.75, 11.6], "Si91": [0.62, 1.9, 5.38], "Si92": [2.9, 9.1, 8.48], "Si93": [7.22, 2.29, 1.43], "Si94": [6.64, 4.35, 7.83], "Si95": [7.87, 3.77, 10.53], "Si96": [0.68, 8.25, 6.63], "Si97": [6.78, -0.47, 9.98], "Si98": [7.84, 6.48, 6.12], "Si99": [3.25, 9.93, 2.38], "Si100": [8.46, 10.24, 3.81], "Si101": [5.3, 4.27, 2.32], "Si102": [7.05, 6.28, 0.76], "Si103": [0.5, 1.01, 1.19], "Si104": [1.53, 5.15, 11.66], "Si105": [9.93, 8.52, 10.4], "Si106": [0.46, 3.54, 7.94], "Si107": [3.66, 5.65, 4.53], "Si108": [6.85, 10.77, 6.81], "Si109": [3.55, 0.76, 4.46], "Si110": [2.51, 3.01, 9.75], "N111": [1.07, 7.44, 9.1]}}, "gap_in_hse06_ev": 5.77, "gap_in_r2scan_ev": 4.46, "levels": [{"charges": "+1/0", "above_valence_edge_in_hse06_ev": 2.89, "below_conduction_edge_in_hse06_ev": 2.87, "above_valence_edge_in_r2scan_ev": 2.01}, {"charges": "0/−1", "above_valence_edge_in_hse06_ev": 3.66, "below_conduction_edge_in_hse06_ev": 2.11, "above_valence_edge_in_r2scan_ev": 2.78}, {"charges": "−1/−2", "above_valence_edge_in_hse06_ev": 3.54, "below_conduction_edge_in_hse06_ev": 2.23, "above_valence_edge_in_r2scan_ev": 2.59, "notes_on_hse06": ["Here neither charge is the lowest anywhere in the gap."]}, {"charges": "−2/−3", "above_valence_edge_in_hse06_ev": 2.54, "below_conduction_edge_in_hse06_ev": 3.23, "above_valence_edge_in_r2scan_ev": 1.75}, {"charges": "0/−2", "above_valence_edge_in_hse06_ev": 3.6, "below_conduction_edge_in_hse06_ev": 2.17, "above_valence_edge_in_r2scan_ev": 2.69}, {"charges": "−1/−3", "above_valence_edge_in_hse06_ev": 3.04, "below_conduction_edge_in_hse06_ev": 2.73, "above_valence_edge_in_r2scan_ev": 2.17}, {"charges": "0/−3", "above_valence_edge_in_hse06_ev": 3.25, "below_conduction_edge_in_hse06_ev": 2.52, "above_valence_edge_in_r2scan_ev": 2.37}], "vertical_levels": [{"from_charge": "+1", "to_charge": "0", "above_valence_edge_in_hse06_ev": 4.36, "below_conduction_edge_in_hse06_ev": 1.4}, {"from_charge": "0", "to_charge": "+1", "above_valence_edge_in_hse06_ev": 1.37, "below_conduction_edge_in_hse06_ev": 4.39}, {"from_charge": "0", "to_charge": "−1", "above_valence_edge_in_hse06_ev": 5.56, "below_conduction_edge_in_hse06_ev": 0.21}, {"from_charge": "−1", "to_charge": "0", "above_valence_edge_in_hse06_ev": 1.77, "below_conduction_edge_in_hse06_ev": 4.0}, {"from_charge": "−2", "to_charge": "−1", "above_valence_edge_in_hse06_ev": 0.52, "below_conduction_edge_in_hse06_ev": 5.25}, {"from_charge": "−2", "to_charge": "−3", "above_valence_edge_in_hse06_ev": 4.59, "below_conduction_edge_in_hse06_ev": 1.18}], "u_by_charge_in_hse06_ev": {"0": 0.77, "−1": -0.12, "−2": -1.0}, "gained_by_the_glass_itself_in_r2scan_ev": 0.05, "states_in_hse06": [{"charge": "+1", "unpaired_electrons": 2, "carriers": "on or beside the defect", "lowest_of_the_charges_tried_at_fermi_levels": "below 2.89 eV", "formation_energy_in_hse06_ev": -0.01, "formation_energy_in_r2scan_ev": 0.74, "correction_included_in_hse06_ev": 0.15, "bonds_of_the_added_N": "O at 1.24, La at 2.60 Å", "new_bonds_between_anions": ["O49–N111 at 1.24 Å"], "atoms_with_most_spin": [{"atom": "N111", "spin": 1.28}, {"atom": "O49", "spin": 0.53, "from_the_added_atom_angstrom": 1.2, "bonds": "N at 1.24, La at 2.52, La at 2.54 Å"}], "other_minima": [{"uncorrected_energy_over_this_in_hse06_ev": 0.16, "unpaired_electrons": 2}, {"uncorrected_energy_over_this_in_hse06_ev": 0.32, "unpaired_electrons": 0}], "unpaired_electrons_tried_in_either_method": [0, 2], "starts": {"HSE06": 3, "r²SCAN": 26}, "largest_force_ev_per_angstrom": 0.032, "relaxed_positions_of_atoms_that_moved_over_0.15_angstrom": {"La2": [6.45, 1.87, 4.97], "La4": [5.6, 8.04, 4.44], "La5": [9.84, 0.7, -0.34], "La7": [8.86, 1.64, 7.72], "La8": [9.39, 7.07, 3.45], "La9": [1.04, -0.35, 8.91], "La10": [10.46, 4.12, 1.46], "La11": [-0.07, 10.11, 3.77], "La12": [3.58, 5.87, 8.0], "La14": [1.27, 6.87, 2.88], "La16": [9.97, 1.34, 3.85], "La18": [11.39, 4.92, 5.8], "La19": [10.67, 5.85, 9.73], "O21": [10.92, 1.08, 8.99], "O23": [7.27, 6.41, 4.78], "O24": [6.68, 0.68, 7.13], "O25": [5.85, 3.2, 6.98], "O29": [12.65, -0.58, 2.39], "O31": [9.52, 3.61, 10.71], "O32": [0.84, 2.0, 7.04], "O33": [11.04, 7.82, 11.07], "O34": [10.8, 5.14, 3.52], "O35": [10.54, 9.9, 9.4], "O37": [7.57, 7.52, 7.23], "O38": [9.78, 10.67, 2.92], "O42": [11.96, 2.74, 4.9], "O49": [1.24, 5.25, 7.25], "O50": [8.46, 10.83, 6.83], "O54": [7.45, 5.25, 10.87], "O55": [7.68, 8.9, 3.15], "O56": [11.31, 1.71, 1.67], "O57": [8.65, 2.28, 5.52], "O58": [3.29, 3.51, 8.37], "O60": [4.37, 0.9, 5.77], "O61": [8.9, 10.09, -0.01], "O63": [9.58, 6.46, 5.89], "O64": [8.98, 7.83, 9.58], "O68": [12.49, -0.32, 11.5], "O72": [0.56, 7.53, 5.16], "O75": [9.49, 9.19, 4.9], "O78": [0.82, 2.94, 9.43], "O80": [6.13, 9.76, 5.7], "O82": [3.26, 10.75, 0.96], "O83": [11.96, 4.89, 11.36], "O84": [7.86, 4.9, 7.03], "O87": [7.96, -0.12, 4.29], "O88": [11.48, 0.29, 5.49], "Si98": [7.99, 6.32, 6.22], "Si100": [8.58, 10.08, 3.85], "Si105": [9.92, 8.83, 10.49], "Si106": [-0.17, 2.65, 8.2], "N111": [1.0, 5.48, 8.44]}}, {"charge": "0", "unpaired_electrons": 1, "carriers": "on or beside the defect", "lowest_of_the_charges_tried_at_fermi_levels": "above 2.89 eV and below 3.25 eV", "formation_energy_in_hse06_ev": 2.89, "formation_energy_in_r2scan_ev": 2.75, "bonds_of_the_added_N": "O at 1.34, La at 2.42, La at 2.42 Å", "new_bonds_between_anions": ["O49–N111 at 1.34 Å"], "atoms_with_most_spin": [{"atom": "N111", "spin": 0.7}, {"atom": "O49", "spin": 0.22, "from_the_added_atom_angstrom": 1.3, "bonds": "N at 1.34, La at 2.36, La at 2.39 Å"}], "other_minima": [{"uncorrected_energy_over_this_in_hse06_ev": 0.34, "unpaired_electrons": 1}], "unpaired_electrons_tried_in_either_method": [1, 3], "starts": {"HSE06": 2, "r²SCAN": 29}, "largest_force_ev_per_angstrom": 0.022, "relaxed_positions_of_atoms_that_moved_over_0.15_angstrom": {"La2": [6.43, 1.87, 4.99], "La4": [5.61, 8.01, 4.48], "La5": [9.83, 0.7, -0.34], "La7": [8.84, 1.67, 7.73], "La8": [9.42, 7.06, 3.47], "La9": [1.03, -0.31, 8.91], "La10": [10.47, 4.13, 1.47], "La11": [-0.07, 10.11, 3.77], "La14": [1.28, 6.88, 2.85], "La16": [9.95, 1.35, 3.86], "La18": [11.51, 4.96, 5.85], "La19": [10.82, 5.79, 9.62], "O21": [10.91, 1.1, 8.99], "O23": [7.3, 6.37, 4.78], "O24": [6.68, 0.69, 7.13], "O25": [5.84, 3.2, 6.98], "O29": [12.66, -0.59, 2.38], "O31": [9.5, 3.53, 10.72], "O32": [0.83, 2.01, 7.04], "O33": [11.03, 7.81, 11.04], "O34": [10.86, 5.18, 3.5], "O35": [10.54, 9.92, 9.4], "O37": [7.56, 7.52, 7.19], "O38": [9.79, 10.68, 2.92], "O42": [11.98, 2.75, 4.9], "O47": [2.04, 8.97, 2.28], "O49": [1.27, 5.37, 7.2], "O50": [8.47, 10.85, 6.83], "O54": [7.45, 5.22, 10.9], "O55": [7.69, 8.89, 3.15], "O56": [11.32, 1.71, 1.7], "O57": [8.63, 2.28, 5.52], "O58": [3.3, 3.47, 8.37], "O60": [4.35, 0.89, 5.78], "O61": [8.9, 10.09, -0.01], "O63": [9.6, 6.43, 5.92], "O64": [8.95, 7.88, 9.54], "O68": [12.47, -0.3, 11.5], "O72": [0.58, 7.66, 5.11], "O75": [9.5, 9.19, 4.89], "O78": [0.82, 2.94, 9.44], "O80": [6.14, 9.78, 5.69], "O82": [3.35, 10.77, 0.98], "O83": [11.97, 4.84, 11.37], "O84": [7.84, 4.9, 7.06], "O87": [7.97, -0.12, 4.29], "O88": [11.46, 0.31, 5.49], "Si98": [8.0, 6.29, 6.23], "Si100": [8.59, 10.08, 3.84], "Si105": [9.9, 8.83, 10.47], "Si106": [-0.17, 2.67, 8.2], "N111": [1.05, 5.6, 8.5]}}, {"charge": "−1", "unpaired_electrons": 0, "carriers": "on or beside the defect", "formation_energy_in_hse06_ev": 6.54, "formation_energy_in_r2scan_ev": 5.53, "correction_included_in_hse06_ev": 0.09, "bonds_of_the_added_N": "O at 1.46, Si at 1.89, La at 2.50 Å", "new_bonds_between_anions": ["O49–N111 at 1.46 Å"], "other_minima": [{"uncorrected_energy_over_this_in_hse06_ev": 0.17, "unpaired_electrons": 0}, {"uncorrected_energy_over_this_in_hse06_ev": 0.95, "unpaired_electrons": 2}], "unpaired_electrons_tried_in_either_method": [0, 2], "starts": {"HSE06": 3, "r²SCAN": 36}, "largest_force_ev_per_angstrom": 0.013, "relaxed_positions_of_atoms_that_moved_over_0.15_angstrom": {"La2": [6.47, 1.87, 4.99], "La4": [5.6, 8.03, 4.53], "La5": [9.88, 0.74, -0.4], "La7": [8.97, 1.74, 7.73], "La8": [9.4, 7.07, 3.45], "La9": [0.98, -0.2, 8.87], "La10": [10.44, 4.15, 1.44], "La11": [-0.07, 10.12, 3.77], "La12": [3.16, 5.72, 8.07], "La14": [1.28, 6.89, 2.81], "La16": [10.0, 1.35, 3.85], "La18": [11.44, 4.9, 5.8], "O21": [10.93, 1.36, 9.04], "O23": [7.26, 6.36, 4.74], "O24": [6.76, 0.72, 7.12], "O25": [5.81, 3.19, 6.92], "O29": [12.68, -0.59, 2.39], "O30": [6.43, 9.8, 10.64], "O32": [0.83, 2.13, 7.03], "O33": [10.99, 7.77, 10.96], "O34": [10.82, 5.19, 3.43], "O35": [10.54, 9.93, 9.36], "O36": [6.51, 10.07, 8.23], "O37": [7.47, 7.53, 7.14], "O38": [9.82, 10.67, 2.92], "O47": [2.07, 8.96, 2.2], "O48": [4.13, 1.59, 3.33], "O49": [1.16, 5.07, 7.04], "O50": [8.54, 10.86, 6.82], "O51": [2.07, 5.08, 4.4], "O55": [7.69, 8.9, 3.13], "O56": [11.33, 1.7, 1.65], "O57": [8.67, 2.31, 5.45], "O60": [4.4, 0.81, 5.77], "O61": [8.93, 10.1, -0.03], "O63": [9.54, 6.44, 5.91], "O64": [8.89, 7.92, 9.48], "O65": [5.65, 0.47, 10.01], "O66": [7.29, 3.39, 9.06], "O68": [12.51, -0.36, 11.51], "O71": [3.27, 1.65, 10.17], "O72": [0.56, 7.67, 5.07], "O73": [5.61, 5.45, 8.54], "O74": [10.7, 3.46, 7.7], "O75": [9.5, 9.18, 4.88], "O78": [1.0, 2.45, 9.55], "O80": [6.21, 9.82, 5.66], "O82": [3.48, 10.77, 0.98], "O84": [7.76, 4.91, 7.05], "O87": [8.0, -0.11, 4.27], "O88": [11.5, 0.32, 5.52], "Si94": [6.48, 4.29, 7.86], "Si98": [7.95, 6.29, 6.2], "Si100": [8.6, 10.08, 3.83], "Si105": [9.88, 8.83, 10.43], "Si106": [0.01, 3.0, 8.25], "N111": [0.83, 4.7, 8.41]}}, {"charge": "−2", "unpaired_electrons": 1, "carriers": "on or beside the defect", "formation_energy_in_hse06_ev": 10.08, "formation_energy_in_r2scan_ev": 8.12, "correction_included_in_hse06_ev": 0.31, "bonds_of_the_added_N": "Si at 1.72, La at 2.47, La at 2.58 Å", "atoms_with_most_spin": [{"atom": "N111", "spin": 0.86}], "other_minima": [{"uncorrected_energy_over_this_in_hse06_ev": 0.3, "unpaired_electrons": 1}], "unpaired_electrons_tried_in_either_method": [1], "starts": {"HSE06": 2, "r²SCAN": 24}, "largest_force_ev_per_angstrom": 0.031, "relaxed_positions_of_atoms_that_moved_over_0.15_angstrom": {"La3": [6.56, 9.98, 1.28], "La5": [9.83, 0.58, -0.27], "La7": [9.17, 1.7, 8.01], "La8": [9.32, 7.06, 3.42], "La9": [0.86, -0.17, 8.9], "La10": [10.65, 4.05, 1.65], "La11": [-0.07, 10.01, 3.76], "La12": [3.3, 5.84, 7.86], "La14": [1.31, 6.81, 2.78], "La16": [10.0, 1.34, 3.94], "La18": [11.47, 5.03, 5.8], "La19": [10.81, 5.74, 9.67], "O22": [4.36, 6.24, 5.8], "O23": [7.25, 6.42, 4.75], "O25": [5.67, 3.28, 6.9], "O28": [4.77, 9.45, 2.78], "O29": [12.69, -0.71, 2.38], "O31": [9.41, 3.64, 10.36], "O32": [0.87, 1.99, 7.0], "O33": [10.99, 7.71, 11.1], "O34": [10.58, 5.13, 3.65], "O36": [6.51, 10.11, 8.28], "O37": [7.43, 7.55, 7.16], "O38": [9.79, 10.66, 2.92], "O41": [2.12, 1.58, 4.74], "O42": [12.0, 2.76, 4.91], "O44": [0.85, 4.69, 1.94], "O48": [4.25, 1.53, 3.26], "O49": [1.34, 4.62, 7.03], "O50": [8.57, 10.89, 6.91], "O51": [2.21, 5.14, 4.46], "O55": [7.63, 8.95, 3.15], "O56": [11.36, 1.61, 1.79], "O57": [8.76, 2.27, 5.65], "O58": [3.48, 3.53, 8.66], "O61": [8.8, 9.92, 0.0], "O63": [9.51, 6.49, 5.98], "O64": [8.94, 7.7, 9.54], "O66": [7.15, 3.37, 9.04], "O68": [12.48, -0.39, 11.56], "O69": [2.14, 8.19, 7.2], "O70": [0.05, 9.75, 6.59], "O72": [0.58, 7.65, 5.08], "O74": [10.95, 3.58, 7.82], "O75": [9.45, 9.19, 4.91], "O76": [3.73, 6.95, 3.42], "O78": [0.92, 3.15, 9.28], "O80": [6.24, 9.92, 5.72], "O81": [2.44, 4.15, 11.05], "O82": [3.41, 10.72, 0.99], "O83": [11.86, 4.81, 11.5], "O84": [7.71, 4.91, 7.02], "O86": [11.38, 7.93, 2.68], "O87": [8.02, -0.07, 4.33], "O88": [11.64, 0.26, 5.4], "Si94": [6.43, 4.31, 7.85], "Si98": [7.92, 6.32, 6.22], "Si100": [8.58, 10.1, 3.85], "Si103": [0.59, 0.89, 1.14], "Si104": [1.47, 5.49, 11.02], "Si105": [9.85, 8.69, 10.5], "Si106": [0.52, 3.44, 7.74], "N111": [1.41, 6.13, 9.43]}}, {"charge": "−3", "unpaired_electrons": 0, "lowest_of_the_charges_tried_at_fermi_levels": "above 3.25 eV", "formation_energy_in_hse06_ev": 12.62, "formation_energy_in_r2scan_ev": 9.87, "correction_included_in_hse06_ev": 0.67, "bonds_of_the_added_N": "Si at 1.69, Si at 1.71, La at 2.56, La at 2.62 Å", "other_minima": [{"uncorrected_energy_over_this_in_hse06_ev": 0.36, "unpaired_electrons": 0}], "unpaired_electrons_tried_in_either_method": [0], "starts": {"HSE06": 2, "r²SCAN": 15}, "largest_force_ev_per_angstrom": 0.009, "relaxed_positions_of_atoms_that_moved_over_0.15_angstrom": {"La4": [5.62, 8.16, 4.69], "La5": [9.74, 0.46, 0.02], "La6": [0.69, 9.19, 0.08], "La7": [9.55, 1.69, 8.14], "La8": [9.33, 7.04, 3.39], "La9": [0.8, 0.06, 8.92], "La10": [10.6, 4.02, 1.67], "La11": [0.18, 9.82, 3.75], "La12": [3.31, 5.93, 7.92], "La14": [1.51, 6.72, 2.57], "La16": [9.91, 1.38, 3.92], "La17": [2.09, 3.11, 3.04], "La18": [11.53, 4.94, 5.71], "La19": [10.52, 5.71, 9.58], "O21": [10.91, 0.99, 9.76], "O22": [4.26, 6.24, 5.84], "O25": [5.61, 3.41, 6.84], "O26": [1.77, 9.42, 9.57], "O27": [8.21, 0.42, 10.11], "O28": [4.83, 9.48, 2.84], "O29": [12.59, -0.9, 2.34], "O31": [9.26, 3.54, 10.1], "O32": [-0.06, 1.33, 6.95], "O33": [11.0, 7.71, 10.92], "O34": [10.35, 4.97, 3.69], "O35": [10.54, 9.74, 9.23], "O36": [6.57, 10.2, 8.31], "O39": [4.78, 4.51, 3.88], "O40": [3.03, 10.73, 7.77], "O41": [2.07, 1.39, 5.21], "O42": [12.01, 2.62, 4.99], "O43": [4.11, 8.27, 8.75], "O44": [0.75, 4.61, 2.02], "O45": [1.93, 1.56, 1.28], "O47": [2.15, 8.94, 2.19], "O48": [3.98, 1.58, 3.38], "O49": [1.57, 4.6, 6.77], "O50": [8.65, 10.91, 6.95], "O51": [2.27, 5.11, 4.27], "O55": [7.51, 8.9, 3.29], "O56": [11.35, 1.52, 1.85], "O57": [8.84, 2.4, 5.66], "O58": [3.67, 3.62, 8.9], "O60": [4.57, 0.82, 5.8], "O63": [9.51, 6.54, 5.93], "O66": [6.88, 3.38, 9.06], "O67": [1.86, 6.56, 11.67], "O68": [12.43, -0.49, 11.59], "O69": [2.13, 8.21, 7.22], "O70": [0.07, 9.67, 6.35], "O72": [0.72, 7.5, 5.02], "O73": [5.62, 5.68, 8.48], "O74": [11.13, 3.93, 7.96], "O75": [9.65, 9.34, 4.58], "O76": [3.84, 6.94, 3.41], "O78": [1.19, 2.83, 8.83], "O80": [6.24, 9.97, 5.81], "O81": [2.08, 3.92, 11.08], "O82": [3.53, 10.79, 1.04], "O83": [11.62, 4.88, 11.52], "O84": [7.73, 4.98, 7.11], "O86": [11.49, 7.76, 2.65], "O87": [8.1, -0.05, 4.62], "O88": [11.68, 0.13, 4.81], "Si91": [0.44, 1.53, 5.45], "Si92": [2.85, 9.25, 8.37], "Si94": [6.37, 4.4, 7.85], "Si95": [7.71, 3.7, 10.42], "Si98": [7.92, 6.33, 6.2], "Si103": [0.55, 0.76, 1.17], "Si104": [1.23, 5.32, 10.84], "Si105": [9.87, 8.68, 10.27], "Si106": [0.74, 4.24, 8.1], "Si107": [3.77, 5.7, 4.42], "Si108": [7.03, 10.88, 6.85], "Si109": [3.49, 0.73, 4.64], "N111": [1.11, 5.52, 9.17]}}]}